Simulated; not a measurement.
{"formula": "BiCdO2Cl", "space_group": "P2_1/m", "property": "electronic permittivity and Born charges", "method": {"name": "HSE06 perturbation theory, with the ions held, on the structure from r²SCAN+rVV10", "program": "dft", "known_error": "In our tests of HSE06 on 19 crystals without moments, the electronic permittivity was typically 2% from the measured one, and at worst 35% too low."}, "notes": ["The indices and the reflectance, at normal incidence, hold well below the gap and above the vibrations, and the polarisability is by Clausius and Mossotti's relation. A single permittivity is a mean over directions, and the single index and the reflectance follow from the mean electronic permittivity. The principal indices are listed lowest first, and the birefringence is their spread.", "Tensors have x along a and y in the plane of a and b, and a Born tensor is that of the atom at its site's listed position, with a row for each direction of the field. An element's sites are numbered in the structure's order.", "The structure's stability wasn't tested in HSE06.", "The values leave out spin–orbit coupling.", "The remaining notes are on the crystal's structure and ground state.", "Without spin–orbit coupling, a wide gap in r²SCAN+rVV10 of an oxide of Bi is typically within about 10% of the measured edge of absorption."], "values": {"electronic_permittivity": 4.27, "refractive_index": 2.07, "principal_refractive_indices": [1.993, 2.098, 2.108], "birefringence": 0.114, "reflectance_below_the_gap": 0.121, "electronic_polarisability_Å3_per_formula_unit": 11.5, "electronic_permittivity_tensor": [[4.07, 0, -0.19], [0, 4.4, 0], [-0.19, 0, 4.34]], "born_charges_e": [{"site": "Bi", "mean": 3.89, "tensor": [[3.0, 0, -0.43], [0, 4.8, 0], [-0.48, 0, 3.87]]}, {"site": "Cd", "mean": 2.52, "tensor": [[2.48, 0, -0.12], [0, 2.44, 0], [-0.14, 0, 2.65]]}, {"site": "O1", "mean": -2.6, "tensor": [[-2.04, 0, 0.56], [0, -3.9, 0], [0.97, 0, -1.86]]}, {"site": "O2", "mean": -2.29, "tensor": [[-1.61, 0, -0.24], [0, -2.14, 0], [-0.46, 0, -3.12]]}, {"site": "Cl", "mean": -1.52, "tensor": [[-1.83, 0, 0.23], [0, -1.2, 0], [0.11, 0, -1.54]]}]}, "structure": {"cell": {"a": 6.035, "b": 4.132, "c": 7.586, "beta": 101.66}, "sites": [["Bi", "2e", 0.193, 0.25, 0.406], ["Cd", "2e", 0.1616, 0.25, 0.9083], ["O", "2e", 0.956, 0.25, 0.5921], ["O", "2e", 0.9876, 0.25, 0.1467], ["Cl", "2e", 0.5448, 0.25, 0.8171]], "relaxed_in": "r²SCAN+rVV10", "starting_structure": "a measured one from the Crystallography Open Database"}, "ground_state": {"method": "r²SCAN+rVV10", "program": "dft", "energy_above_hull_meV_per_atom": 0, "magnetic_order": "none"}, "run_times": {"this_property": ["HSE06 single point (10 atoms, 18 k-points): 14 s on 16 vCPUs (Intel Xeon).", "HSE06 DFPT permittivity and Born charges with their ground state (10 atoms, 18 k-points, further k-points of its own for the field's response): 82 s on 16 vCPUs (Intel Xeon).", "Together these used 26 vCPU-minutes."]}}